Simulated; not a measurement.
{"formula": "Si3N4", "space_group": "Fd-3m", "property": "an insulator's gap by self-consistent GW, the same whatever the starting functional", "method": {"name": "QSGW, starting from the crystal as relaxed in r²SCAN", "program": "VASP 6.6.1; our DFT code", "as_run": ["QSGW, by VASP on top of our DFT code's G₀W₀, on the structure that r²SCAN relaxed in our DFT code, without spin–orbit coupling or phonons. Starting from HSE06, the levels and orbitals are iterated in both G and the screening."], "by_quantity": ["band gap, least direct gap: QSGW"], "in_general": "Quasiparticle self-consistent GW iterates the levels and orbitals until they reproduce themselves, so it doesn't depend on the starting functional. Its screening lacks the attraction between electrons and holes and is too weak, so its gaps were 0.55 eV wider than measured ones on average over 154 crystals (Großmann and colleagues, 2025). Spin–orbit coupling and phonons, which both narrow gaps, are left out. Our DFT code calculates the first step and VASP the further cycles. Our own scripts extrapolate the first step in plane waves and k-points, add the cycles' change, corrected for their coarse mesh, and interpolate onto denser bands.", "caveats": ["Those differ slightly, which adds to the error of any difference between the runs, and can by itself fail a check."]}, "notes": ["QSGW, by VASP on top of our DFT code's G₀W₀, on the structure that r²SCAN relaxed in our DFT code, without spin–orbit coupling or phonons. Starting from HSE06, the levels and orbitals are iterated in both G and the screening."], "structure": {"origin_choice": 2, "cell": {"a": 7.73}, "sites": [["Si", "8a", 0.125, 0.125, 0.125], ["Si", "16d", 0.5, 0.5, 0.5], ["N", "32e", 0.2574, 0.2574, 0.2574]], "relaxed_in": "r²SCAN", "starting_structure": "a calculated one from the Open Quantum Materials Database"}, "values": {"band_gap_by_QSGW_in_eV": 6.31, "least_direct_gap_by_QSGW_in_eV": 6.39}, "notes_on_the_results": {"notes": ["Band gap by QSGW: 6.31 eV, indirect, from a point near k = (0.33, 0.33, 0) to Γ. The least direct gap is 6.39 eV, at Γ. Here k is in the reciprocal axes of the conventional cell.", "Between the two edge states HSE06 gives a gap of 4.76 eV, one step of GW from it gives 5.75 and QSGW gives 6.31."], "on_the_method": {"caveats": ["The numerical error is about ±0.15 eV, its largest part from interpolating between the mesh's k-points."], "uncertainty_of_the_calculation": {"band gap": "0.15 eV"}}}, "run_times": {"this_calculation": ["Our DFT code, G₀W₀@HSE06 quasiparticle energies with their ground state, 2 runs (14 atoms, 294 bands, 100 eV screening cutoff): 13 s (3×3×3 k-mesh) and 25 s (4×4×4 k-mesh) on 4 vCPUs (AMD EPYC).", "Our DFT code, G₀W₀@r²SCAN quasiparticle energies with their ground state (14 atoms, 4 k-points, 294 bands, 100 eV screening cutoff): 7 s on 4 vCPUs (AMD EPYC).", "Our DFT code, G₀W₀@r²SCAN quasiparticle energies with their ground state, 3 runs (14 atoms, 4 k-points): from 18 s (588 bands, 165 eV screening cutoff) to 13 min (2,130 bands, 400 eV screening cutoff) on 4 vCPUs (AMD EPYC), summing to 15 min.", "Our DFT code, r²SCAN single point with band energies (14 atoms, 5×5×5 k-mesh, bands at 6 k-points): 3 s on 4 vCPUs (AMD EPYC)."]}}